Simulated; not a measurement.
{"formula": "Ir3Si", "space_group": "I4/mcm", "property": "plasma frequency and Fermi velocity", "method": {"name": "r²SCAN", "program": "The DFT code and BoltzTraP2 26.3.1", "known_error": "In our tests on 28 metals, its plasma frequencies missed the measured ones by 13% in the median and were mostly too high, most of all in the magnets Fe and FeSn, at 1.7 and 2.6 times the measured."}, "notes": ["BoltzTraP2 interpolated the bands from 1183 irreducible k-points. The sums over the Fermi surface are at 300 K, without spin–orbit coupling. The plasma frequency is Drude's, unscreened. All electrons are taken to have one mean free path λ, which isn't calculated. Correlations that make electrons heavier are left out."], "structure": {"cell": {"a": 5.244, "c": 7.978}, "sites": [["Ir", "4a", 0, 0, 0.25], ["Ir", "8h", 0.184, 0.684, 0], ["Si", "4b", 0, 0.5, 0.25]], "relaxed_in": "r²SCAN", "starting_structure": "a calculated one from the Materials Project"}, "values": {"plasma_frequency_eV": 2.56, "rms_fermi_velocity_1e5_m_per_s": 2.33, "resistivity_times_mean_free_path_1e-16_ohm_m2": 19.5, "lowest_plasma_frequency_eV": 2.42, "highest_plasma_frequency_eV": 2.8, "resistivity_times_mean_free_path_along_best_axis_1e-16_ohm_m2": 18.5, "resistivity_times_mean_free_path_along_worst_axis_1e-16_ohm_m2": 20.0}, "ground_state": {"method": "r²SCAN", "program": "dft", "energy_above_hull_meV_per_atom": 29, "magnetic_order": "none"}, "notes_on_the_results": {"notes": ["The plasma frequency is 2.42 eV in the ab plane and 2.80 along c, with a root mean square of 2.56.", "The resistivity times λ is 20.0 × 10⁻¹⁶ Ω m² in the ab plane and 18.5 along c, with a harmonic mean of 19.5."]}, "run_times": {"this_property": ["r²SCAN single point with band energies, 2 runs (8 atoms, 432 k-points): 13 s (bands at 75 k-points) and 18 s (bands at 180 k-points) on 4 vCPUs (AMD EPYC).", "r²SCAN single point with band energies, 5 runs (8 atoms, 432 k-points): from 7 s (bands at 452 k-points) to 25 s (bands at 1,183 k-points) on 16 vCPUs, summing to 63 s.", "BoltzTraP2, band interpolation and Boltzmann transport, 4 runs (8 atoms, 4 bands): from 3 s (75 irreducible k-points) to 9 s (1,183 irreducible k-points) on 4 vCPUs (AMD EPYC), summing to 19 s.", "Together these used 20 vCPU-minutes."]}}